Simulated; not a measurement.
{"formula": "CrNb2Se4", "space_group": "C2/m", "property": "Bader charges", "method": {"name": "r²SCAN, with Bader's analysis of the density", "program": "our DFT code", "known_error": "In our tests on over 100 crystals, our DFT code's and VASP's mean charges of an element differed by 0.01 e in the median, and by about 0.3 e at most, in perchlorates, where our DFT code's match a calculation with all the electrons."}, "notes": ["Sites are numbered by element in the order of the structure's list, and are given only where an element's atoms differ by 0.05 e or more.", "A Bader charge is not an oxidation state: in a salt it's usually smaller, and in an alloy it also counts how the atoms share the space.", "Our own script averages the atoms' charges, and gives any maximum of the density on a bond between two like atoms of a non-metal or metalloid to those atoms.", "Electrons between the atoms, as in an electride, count as an atom's unless the density has a maximum there.", "The remaining notes are on the crystal's structure and ground state.", "Without a U, r²SCAN can turn an insulating sulfide or selenide with moments into a metal, as r²SCAN did GaV₄S₈ in our tests, though most such metals had no gap in HSE06 either.", "r²SCAN can give a metal moments that are too large, or that the real one lacks, and can choose the wrong order.", "r²SCAN puts the magnetic metals Cr, Fe and Co too low in energy beside many of their compounds, so this crystal's energy above the hull may be too high."], "values": {"mean_charges_e": {"Cr": 1.15, "Nb": 1.29, "Se": -0.93}, "charges_of_unlike_sites_e": {"Se1": -0.88, "Se2": -0.99}, "mean_basin_volumes_Å3": {"Cr": 11.4, "Nb": 14.4, "Se": 24.8}}, "structure": {"cell": {"a": 13.767, "b": 3.517, "c": 6.366, "beta": 115.23}, "sites": [["Cr", "2a", 0, 0, 0], ["Nb", "4i", 0.2568, 0, 0.3232], ["Se", "4i", 0.1023, 0, 0.4503], ["Se", "4i", 0.3635, 0, 0.0197]], "relaxed_in": "r²SCAN", "starting_structure": "a measured one from the Crystallography Open Database"}, "ground_state": {"method": "r²SCAN", "program": "our DFT code", "energy_above_hull_meV_per_atom": 19, "magnetic_order": "antiferromagnetic"}, "run_times": {"this_property": ["Our DFT code, r²SCAN single point with Bader charges (14 atoms, 384 k-points, spin-polarised): 1.8 min on 16 vCPUs (AMD EPYC)."]}}